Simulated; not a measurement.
{"material": "amorphous SiO₂/largely crystalline HfO₂ with an oxide layer of 75% Sc and 25% Ti", "family": "dipole layers between amorphous silica and largely crystalline hafnia", "design": {"dopant": "Ti", "codopant": "Sc", "share": 75}, "added_cations_1e14_per_cm2": {"Sc": 5.44, "Ti": 1.81}, "method": "Learned potentials made this structure. NEP89 quenched the two films, and PET-MAD relaxed them, and then, with every mass set to 25 u, melted the middle of the stack at 5000 K, held it at 3200 K for 4.5 ps, cooled it to 1400 K in 9 ps and then to 100 K, and relaxed it. r²SCAN at 500 eV (PAW, Γ point, dipole correction) then relaxed it for up to 12 steps, towards 0.12 eV/Å. Atoms tagged 0 stayed where the potentials put them, and those tagged 2 moved as one body. The undoped stacks' and crystalline oxides' values were calculated beforehand in the DFT code, with the same PAW files. A threshold shift is the vacuum step of a blank, which is the same stack with a layer of HfO₂, less this stack's.", "check_against_measurements": "This method missed its check: for six elements, differences between mean shifts were 0.32 V off, where 0.25 was allowed and predicting no change gives 0.44. That supports a large change's direction, and not its size. The other quantities are unchecked. Measured with Sc alone, in other stacks: −0.05 V for a whole film of its oxide, with fixed charge taken out (Adachi et al., ECS Transactions 11(4), 157, 2007). Measured with Ti alone, in other stacks: about +0.25 V for 1 nm of its oxide (Maeng et al., Applied Physics Letters 96, 082905, 2010).", "limits": "There is no silicon channel, gate metal or fixed charge, and the layer was put at the interface by hand. The potentials have no explicit long-range electrostatics. PET-MAD's energies favour large dipoles more than r²SCAN's do, so it probably exaggerates differences between layers. The slab's free faces can set its gap. The melt's height is fixed by an assumed volume for each oxide, which the added thickness mostly repeats.", "note": "This is one small glass. Its step scatters from glass to glass by 0.6 to 1.2 V, depending on the layer, so only the mean of many is a prediction. A state's shares are as the DFT code divides it among the atoms, and another division would give other shares.", "zero_of_the_shifts": "The blank only adds HfO₂ to HfO₂, which should shift nothing, yet its vacuum step lies 0.26 ± 0.05 V from that of the stack with no layer, for an unknown cause. So the zero of these shifts is unsure by about that much, and those from the blank were mostly more negative than the measured ones. This layer's mean shift is negative from the blank and positive from the stack with no layer, so the calculation doesn't show which way it moves a threshold.", "threshold_shift_of_all_cells_V": {"mean": -0.134, "standard_error": 0.06, "cells": 128, "mean_from_the_stack_with_no_layer": 0.131}, "r2SCAN": {"vacuum_step_hafnia_less_silica_eV": -2.317, "slab_gap_eV": 3.923, "highest_filled_state_shares": {"Si": 0.02, "O": 0.94, "Hf": 0.01, "Sc": 0.03, "Ti": 0.0}, "lowest_empty_state_shares": {"Si": 0.0, "O": 0.23, "Hf": 0.05, "Sc": 0.05, "Ti": 0.67}, "threshold_shift_V": 0.012, "largest_force_left_eV_per_angstrom": 0.117, "dopants": {"Sc": {"effective_coordination_number": 5.06, "oxygen_bond_angstrom": 2.073, "share_of_its_oxygens_on_Si": 0.25, "share_of_its_oxygens_on_Hf": 0.75}, "Ti": {"effective_coordination_number": 4.46, "oxygen_bond_angstrom": 1.839, "share_of_its_oxygens_on_Si": 0.33, "share_of_its_oxygens_on_Hf": 0.56}}, "Si_O_Si_bridges": 40, "oxygens_on_one_Si": 16, "O_O_bonds": 0}, "structure_from_the_learned_potentials": {"cell_angstrom": [10.5, 10.5, 29.0], "elements": "Si O Si Si Si O O Si O O Si O O O O O Si O Si O O O O Si O Si Si O O O O Si O O O Si Si Si O O O Si Si Si Si O Si O O O O O O Si O O Si O O O O O O O O O Si O O Si O O Hf Hf O O O O Hf O Hf O O O O O O O Hf O O O O Hf Hf O O O Hf Hf O O Hf Hf O O O Hf O O O O O O O Hf Hf O Hf O O O O O O O O Hf O Hf O Hf Hf O O Hf O Hf O Hf O Hf Hf O O Sc Sc Sc O O O Ti O Sc Ti O O O O O Sc O Sc O O", "tags": "000101000001100001110101011000110100001110110110101011000011010011101011212221211122111211212222122122212211221122212211112211121211211221221111111111111111111111111", "positions_angstrom": [[4.517, 4.554, 6.273], [3.075, 4.313, 6.967], [4.161, 9.939, 6.29], [6.602, 8.58, 11.839], [8.043, 7.101, 6.356], [4.113, 0.518, 10.327], [4.951, 3.144, 5.617], [3.866, 0.668, 8.771], [1.1, 3.578, 8.633], [8.564, 9.489, 8.722], [5.426, 1.963, 6.634], [7.731, 2.068, 11.78], [6.248, 0.089, 15.454], [9.339, 2.092, 8.362], [1.422, 2.11, 6.526], [8.844, 5.83, 5.76], [1.598, 0.598, 7.107], [7.344, 8.285, 16.286], [0.922, 2.254, 13.796], [7.862, 9.414, 11.255], [9.036, 8.365, 6.418], [1.978, 5.486, 13.486], [6.899, 2.22, 7.199], [9.918, 4.241, 15.133], [2.257, 0.732, 8.585], [6.065, 5.784, 11.342], [9.099, 9.733, 10.245], [7.51, 6.721, 7.854], [4.508, 1.939, 7.988], [8.569, 0.456, 6.465], [2.523, 9.006, 11.296], [0.942, 8.738, 11.606], [5.689, 4.797, 7.38], [6.425, 2.576, 13.987], [2.621, 10.382, 6.071], [6.006, 6.187, 8.152], [9.541, 4.578, 6.475], [8.461, 1.982, 6.98], [5.162, 8.838, 11.149], [5.799, 5.878, 9.732], [10.438, 8.803, 10.333], [9.264, 9.726, 7.254], [3.686, 4.34, 18.892], [0.654, 6.388, 13.606], [1.624, 3.633, 7.08], [0.812, 3.51, 14.856], [6.531, 2.986, 12.354], [5.227, 0.574, 5.819], [4.683, 5.903, 12.205], [0.638, 4.596, 6.216], [2.25, 2.422, 12.964], [5.017, 7.252, 7.432], [9.588, 0.733, 10.61], [3.923, 9.861, 11.44], [9.304, 4.631, 8.109], [4.519, 5.859, 5.282], [5.155, 7.275, 5.805], [0.322, 10.137, 7.299], [0.729, 7.331, 14.956], [4.116, 0.1, 12.866], [6.736, 7.377, 5.421], [7.022, 7.041, 11.685], [4.384, 8.617, 5.384], [4.37, 9.854, 7.93], [0.614, 7.264, 12.264], [9.736, 3.386, 10.567], [9.308, 2.075, 11.454], [8.979, 3.137, 5.958], [2.262, 9.41, 14.699], [10.008, 3.449, 8.994], [0.408, 9.835, 12.638], [10.126, 2.189, 12.83], [3.724, 2.936, 22.198], [2.41, 7.917, 16.022], [8.967, 1.525, 21.712], [3.726, 1.563, 23.672], [1.977, 4.053, 21.895], [3.806, 2.888, 19.632], [0.225, 2.939, 22.193], [2.257, 4.724, 18.264], [1.914, 6.498, 19.598], [0.303, 2.706, 20.011], [5.472, 1.525, 21.712], [3.722, 6.823, 23.643], [1.689, 2.118, 17.775], [0.242, 7.829, 20.067], [0.088, 5.312, 19.415], [1.979, 9.31, 21.884], [5.62, 6.411, 19.595], [8.742, 0.215, 14.894], [7.224, 4.384, 23.716], [1.73, 7.494, 17.905], [3.721, 4.381, 23.718], [0.228, 8.193, 22.164], [5.472, 5.532, 23.281], [8.973, 4.051, 21.901], [7.259, 2.285, 20.042], [3.73, 9.619, 23.702], [8.977, 0.269, 23.289], [0.155, 9.17, 18.494], [5.472, 4.051, 21.906], [0.226, 4.384, 23.71], [7.227, 8.19, 22.168], [0.063, 9.622, 14.544], [0.224, 6.823, 23.636], [5.47, 6.778, 21.69], [7.306, 5.346, 19.447], [9.086, 1.41, 19.516], [5.482, 9.308, 21.886], [1.977, 6.783, 21.685], [6.326, 8.906, 13.424], [3.73, 9.331, 16.668], [7.222, 1.565, 23.673], [0.229, 9.621, 23.702], [0.226, 1.564, 23.663], [0.358, 3.687, 18.117], [3.728, 8.191, 22.165], [7.222, 6.824, 23.644], [8.916, 6.422, 19.652], [3.852, 0.438, 19.914], [5.45, 7.745, 18.215], [9.799, 5.515, 14.063], [8.968, 6.78, 21.686], [7.231, 9.62, 23.707], [7.301, 7.887, 20.047], [7.321, 5.609, 15.88], [0.23, 0.17, 19.923], [1.976, 5.532, 23.274], [9.137, 7.489, 17.922], [7.222, 2.937, 22.199], [10.055, 5.008, 16.591], [8.803, 6.82, 15.949], [8.974, 5.531, 23.276], [2.061, 10.082, 18.395], [3.53, 7.935, 20.062], [5.479, 0.269, 23.29], [1.98, 1.527, 21.71], [7.432, 1.794, 15.531], [8.977, 9.308, 21.884], [1.98, 0.269, 23.288], [6.326, 2.596, 16.975], [1.963, 1.191, 19.594], [5.5, 1.558, 19.466], [8.787, 10.171, 18.48], [9.296, 2.487, 17.884], [4.069, 2.214, 13.53], [4.393, 9.947, 14.752], [5.823, 4.375, 16.208], [3.833, 6.954, 15.011], [3.753, 5.441, 20.088], [0.488, 9.453, 16.542], [3.77, 5.628, 13.76], [4.952, 4.812, 18.018], [4.066, 9.289, 18.672], [7.474, 9.33, 14.8], [4.414, 4.215, 14.672], [0.812, 1.038, 14.877], [8.713, 3.234, 15.094], [5.045, 2.701, 11.89], [8.976, 8.197, 14.404], [2.161, 0.531, 16.362], [5.939, 10.407, 18.572], [7.201, 8.877, 18.212], [6.905, 4.512, 11.911], [3.704, 1.209, 15.32]]}, "structure_after_r2SCAN": {"cell_angstrom": [10.5, 10.5, 29.0], "elements": "Si O Si Si Si O O Si O O Si O O O O O Si O Si O O O O Si O Si Si O O O O Si O O O Si Si Si O O O Si Si Si Si O Si O O O O O O Si O O Si O O O O O O O O O Si O O Si O O Hf Hf O O O O Hf O Hf O O O O O O O Hf O O O O Hf Hf O O O Hf Hf O O Hf Hf O O O Hf O O O O O O O Hf Hf O Hf O O O O O O O O Hf O Hf O Hf Hf O O Hf O Hf O Hf O Hf Hf O O Sc Sc Sc O O O Ti O Sc Ti O O O O O Sc O Sc O O", "tags": "000101000001100001110101011000110100001110110110101011000011010011101011212221211122111211212222122122212211221122212211112211121211211221221111111111111111111111111", "positions_angstrom": [[4.517, 4.554, 6.273], [3.075, 4.313, 6.967], [4.161, 9.939, 6.29], [6.708, 8.596, 11.83], [8.043, 7.101, 6.356], [4.173, 0.557, 10.318], [4.951, 3.144, 5.617], [3.866, 0.668, 8.771], [1.1, 3.578, 8.633], [8.564, 9.489, 8.722], [5.426, 1.963, 6.634], [7.92, 2.077, 12.0], [6.485, 0.174, 15.299], [9.339, 2.092, 8.362], [1.422, 2.11, 6.526], [8.844, 5.83, 5.76], [1.598, 0.598, 7.107], [7.694, 8.422, 16.235], [1.126, 2.358, 13.8], [7.955, 9.461, 11.275], [9.036, 8.365, 6.418], [2.126, 5.509, 13.484], [6.899, 2.22, 7.199], [10.089, 4.315, 15.192], [2.257, 0.732, 8.585], [6.198, 5.797, 11.324], [9.165, 9.762, 10.226], [7.51, 6.721, 7.854], [4.508, 1.939, 7.988], [8.569, 0.456, 6.465], [2.636, 9.028, 11.234], [1.058, 8.794, 11.574], [5.689, 4.797, 7.38], [6.622, 2.793, 14.14], [2.621, 10.382, 6.071], [6.006, 6.187, 8.152], [9.541, 4.578, 6.475], [8.461, 1.982, 6.98], [5.27, 8.866, 11.147], [5.853, 5.868, 9.737], [10.503, 8.83, 10.338], [9.264, 9.726, 7.254], [4.145, 4.477, 18.785], [0.831, 6.438, 13.616], [1.624, 3.633, 7.08], [0.966, 3.561, 14.914], [6.731, 3.061, 12.459], [5.227, 0.574, 5.819], [4.834, 5.906, 12.206], [0.638, 4.596, 6.216], [2.451, 2.595, 12.984], [5.017, 7.252, 7.432], [9.661, 0.757, 10.621], [4.025, 9.888, 11.413], [9.304, 4.631, 8.109], [4.519, 5.859, 5.282], [5.155, 7.275, 5.805], [0.322, 10.137, 7.299], [0.912, 7.343, 14.996], [4.232, 0.131, 12.831], [6.736, 7.377, 5.421], [7.144, 7.066, 11.646], [4.384, 8.617, 5.384], [4.37, 9.854, 7.93], [0.773, 7.34, 12.295], [9.758, 3.4, 10.573], [9.449, 2.091, 11.498], [8.979, 3.137, 5.958], [2.502, 9.436, 14.613], [10.008, 3.449, 8.994], [0.594, 9.929, 12.602], [10.351, 2.247, 12.821], [4.212, 3.033, 22.142], [2.652, 7.986, 15.971], [9.455, 1.622, 21.657], [4.214, 1.661, 23.616], [2.464, 4.151, 21.84], [4.272, 3.042, 19.536], [0.713, 3.036, 22.137], [2.702, 4.863, 18.18], [2.375, 6.607, 19.554], [0.796, 2.832, 19.956], [5.96, 1.622, 21.656], [4.209, 6.921, 23.587], [2.129, 2.238, 17.706], [0.694, 7.93, 20.028], [0.547, 5.418, 19.38], [2.467, 9.408, 21.828], [6.093, 6.518, 19.542], [8.999, 0.307, 14.926], [7.712, 4.482, 23.661], [2.104, 7.609, 17.884], [4.208, 4.479, 23.662], [0.715, 8.291, 22.108], [5.96, 5.629, 23.226], [9.46, 4.148, 21.845], [7.727, 2.351, 19.946], [4.218, 9.717, 23.646], [9.465, 0.366, 23.234], [0.618, 9.284, 18.484], [5.96, 4.149, 21.85], [0.714, 4.481, 23.655], [7.715, 8.288, 22.112], [0.343, 9.724, 14.517], [0.711, 6.921, 23.58], [5.958, 6.876, 21.634], [7.767, 5.442, 19.387], [9.573, 1.509, 19.489], [5.969, 9.406, 21.831], [2.464, 6.881, 21.63], [6.473, 8.901, 13.427], [4.064, 9.316, 16.561], [7.709, 1.663, 23.618], [0.716, 9.719, 23.646], [0.714, 1.662, 23.607], [0.798, 3.8, 18.076], [4.216, 8.288, 22.11], [7.709, 6.921, 23.589], [9.374, 6.519, 19.599], [4.385, 0.633, 19.638], [5.927, 7.852, 18.175], [9.974, 5.563, 14.078], [9.456, 6.877, 21.631], [7.719, 9.718, 23.652], [7.774, 7.977, 20.006], [7.611, 5.751, 15.818], [0.731, 0.288, 19.89], [2.464, 5.629, 23.219], [9.527, 7.597, 17.863], [7.709, 3.035, 22.143], [10.303, 5.114, 16.612], [9.129, 6.941, 15.904], [9.462, 5.629, 23.221], [2.496, 10.202, 18.317], [3.987, 8.074, 19.988], [5.967, 0.367, 23.235], [2.468, 1.625, 21.655], [7.668, 1.789, 15.553], [9.464, 9.406, 21.829], [2.467, 0.367, 23.232], [6.578, 2.556, 17.111], [2.472, 1.323, 19.518], [6.036, 1.783, 19.06], [9.255, 10.271, 18.482], [9.767, 2.575, 17.85], [4.237, 2.23, 13.544], [4.657, 9.901, 14.654], [6.194, 4.431, 16.043], [4.04, 7.032, 14.904], [4.228, 5.568, 19.992], [0.853, 9.527, 16.503], [3.924, 5.651, 13.754], [5.399, 4.935, 17.883], [4.537, 9.402, 18.552], [7.748, 9.39, 14.719], [4.6, 4.296, 14.726], [1.094, 1.11, 14.844], [8.861, 3.333, 15.205], [5.282, 2.686, 11.964], [9.244, 8.304, 14.308], [2.476, 0.629, 16.339], [6.444, 10.508, 18.383], [7.681, 8.976, 18.188], [7.074, 4.552, 11.905], [4.011, 1.221, 15.299]]}, "run_times": ["melt and quench of 2 cells with the learned potential PET-MAD, 64 runs (165 atoms): 2,443 to 5,454 s each on 4 vCPUs (AMD EPYC, Intel Xeon).", "r²SCAN relaxation, 128 runs (165 atoms): 82 to 1,142 s each on 16 vCPUs (AMD EPYC, Intel Xeon).", "HSE06 single point, 4 runs (165 atoms): 401 to 666 s each on 16 vCPUs (AMD EPYC)."]}